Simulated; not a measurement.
{"formula": "BaMoO4", "space_group": "I4_1/amd", "property": "effective masses", "method": {"name": "r²SCAN without spin–orbit coupling or phonons, as the bare bands' conductivity masses, averaged over each edge's carriers at 300 K", "program": "The DFT code and BoltzTraP2 26.3.1", "known_error": "We have no test on bands as narrow as its holes', whose masses depend strongly on the functional, and whose real carriers often hop as small polarons, while in our tests the electrons' masses of 12 semiconductors were 8% off HSE06's."}, "notes": ["A carrier's mass is the harmonic mean over directions.", "The distance to the next band is the least at one k-point, among the states within 0.1 eV of the edge.", "Coordinates of k are in the reciprocal axes of the conventional cell.", "The remaining notes are on the crystal's structure and ground state.", "In a wide-gap oxide of Ti, V, Nb, Ta, Mo or W, the gap in r²SCAN is typically 0 to 15% below the measured edge of absorption, by our tests."], "caution": "The crystal's structure or ground state is in some doubt; see the notes after the results.", "values": {"electron_mass_mₑ": 1.2, "electron_masses_by_direction_mₑ": {"in the ab plane": 1.2, "along c": 1.2}, "electron_density_of_states_mass_mₑ": 1.1, "effective_density_of_conduction_states_at_300_K_per_cm3": 3.1e+19, "conduction_bottom_at": "Γ", "distance_to_the_next_conduction_band_eV": 0.63, "hole_mass_mₑ": 4.0, "hole_masses_by_direction_mₑ": {"in the ab plane": 3.7, "along c": 4.8}, "hole_density_of_states_mass_mₑ": 13, "effective_density_of_valence_states_at_300_K_per_cm3": 1.2e+21, "valence_top_at": "zone-boundary point k = (0.5, 0, 0.5)", "distance_to_the_next_valence_band_eV": 0.0}, "structure": {"origin_choice": 2, "cell": {"a": 8.018, "c": 7.14}, "sites": [["Ba", "4a", 0, 0.75, 0.125], ["Mo", "4b", 0, 0.25, 0.375], ["O", "16h", 0, 0.076, 0.2227]], "relaxed_in": "r²SCAN", "starting_structure": "a calculated one from the Open Quantum Materials Database"}, "ground_state": {"method": "r²SCAN", "program": "dft", "energy_above_hull_meV_per_atom": 35, "magnetic_order": "none"}, "notes_on_the_results": {"notes": ["The remaining notes are on the crystal's structure and ground state.", "The crystal lies 35 meV per atom above another structure of this formula, a measured one (COD 2300459) in space group I4_1/a."]}, "run_times": {"this_property": ["r²SCAN single point with band energies, 2 runs (12 atoms, 45 k-points): 9 s (bands at 30 k-points) and 15 s (bands at 78 k-points) on 4 vCPUs (AMD EPYC).", "r²SCAN single point with band energies, 4 runs (12 atoms, 45 k-points): from 6 s (bands at 163 k-points) to 12 s (bands at 320 k-points) on 16 vCPUs (AMD EPYC), summing to 39 s.", "BoltzTraP2, band interpolation and Boltzmann transport (12 atoms, 9 bands, 488 irreducible k-points): 12 s on 4 vCPUs (Intel Xeon).", "Together these used 13 vCPU-minutes."]}}